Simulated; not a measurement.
{"formula": "(S8)3(AsI3)", "space_group": "R3m", "property": "relaxed structure and formation energy", "method": {"name": "r²SCAN+rVV10", "program": "dft", "known_error": "On crystals of molecules or chains in our tests, it missed measured formation enthalpies by 0.07 eV per atom and volumes by 3% on average. Its competing phases and elements may have used any of our builds. Put on one zero, their energies agreed within 0.13 meV per atom in nine of ten, but about one magnetic run in fifty ended in another state."}, "notes": ["A learned potential took the relaxation's first steps, and DFT finished it. No distortion of lower symmetry was looked for, except any that an order of spins or orbitals brings, so the crystal may be unstable against one.", "The values with spin–orbit coupling rest on a further run, with no atom moved. All the others leave it out.", "The hull is built from a list of measured and predicted phases of these elements, in the same method. Most of those were relaxed by a learned potential and then loosely by DFT, which in a few left the potential's cell as it was.", "The cohesive energy is relative to free atoms, and not to free molecules.", "A label such as S1 counts that element's sites, in the structure's order.", "Our list of phases has no other structure of this formula, so none was compared.", "In a crystal of molecules, the gap in r²SCAN+rVV10 was typically 35 to 45% narrower than by G₀W₀ in our tests."], "values": {"formation_energy_eV_per_atom": -0.028, "energy_above_hull_meV_per_atom": 0, "cohesive_energy_eV_per_atom": 2.93, "band_gap_eV": 2.18, "gap_is_direct": false, "least_direct_gap_eV": 2.5, "density_g_per_cm3": 2.68, "volume_Å3_per_atom": 27.14, "magnetic_order": "none", "formation_energy_with_spin_orbit_eV_per_atom": -0.027, "band_gap_with_spin_orbit_eV": 2.2, "least_direct_gap_with_spin_orbit_eV": 2.46, "dimensions_of_bonding": 0, "is_polar": true, "nearest_neighbours_Å": {"S–S": 2.05, "As–I": 2.59}, "neighbours": {"As": "3 I at 2.59 Å [AsI₃ trigonal pyramid]", "S1, S2, S3, S4 and S5": "2 S at 2.05 to 2.06 Å (107 to 109° apart)", "I": "1 As at 2.59 Å"}, "lowest_mixture_of_other_formulas": [{"formula": "S", "share_of_atoms": 0.857}, {"formula": "AsI3", "space_group": "R-3", "share_of_atoms": 0.143, "formation_energy_eV_per_atom": -0.198, "structure_is_from": "the Materials Project"}], "energy_above_that_mixture_meV_per_atom": 0}, "measured": ["Measured at an unlisted temperature: a = 24.739 Å and c = 4.412 Å (Kelly et al., Australian Journal of Chemistry 55, 709, 2002; COD 1536455). The relaxed volume is 2.5% smaller. In the measured cell, the relaxed fractional coordinates put every atom within 0.06 Å of its measured place.", "Measured: band gap 2.31 eV.", "Measured: volume 27.84 Å³/atom (diffraction)."], "structure": {"cell": {"a": 24.711, "c": 4.311}, "sites": [["As", "3a", 0, 0, 0.0132], ["S", "9b", 0.0919, 0.9081, 0.0921], ["S", "9b", 0.2018, 0.7982, 0.1401], ["S", "18c", 0.039, 0.2135, 0.3276], ["S", "18c", 0.0391, 0.4236, 0.7894], ["S", "18c", 0.1178, 0.3693, 0.3674], ["I", "9b", 0.2797, 0.7203, 0.3998]], "relaxed_in": "r²SCAN+rVV10", "before_relaxation": {"source": "a measured one from the Crystallography Open Database", "space_group": "R3m", "cell": {"a": 24.739, "c": 4.412}, "sites": [["As", "3a", 0, 0, 0], ["S", "9b", 0.0923, 0.9077, 0.0904], ["S", "9b", 0.2009, 0.7991, 0.1463], ["S", "18c", 0.0396, 0.2134, 0.3241], ["S", "18c", 0.0397, 0.4247, 0.7918], ["S", "18c", 0.1175, 0.3677, 0.3691], ["I", "9b", 0.2803, 0.7197, 0.3925]]}}, "notes_on_the_results": {"notes": ["The strongest bonds, judged by their lengths, form separate S₈ and AsI₃ groups, and the shortest contact between those is S–S at 3.39 Å. That joins two of one kind of part, and not parts of different kinds.", "The formation energy is relative to grey As, orthorhombic S₈ and solid I₂.", "No moments survive from a start with parallel spins.", "The band gap is indirect, from the zone-boundary point k = (0.5, 0, 0.5) to Γ. The least direct gap lies at Γ. Here k is in the reciprocal axes of the conventional cell."]}, "run_times": {"relaxation_and_ground_state": ["r²SCAN+rVV10 single point (28 atoms, 20 k-points, spin-polarised): 20 s on 16 vCPUs (Intel Xeon).", "r²SCAN+rVV10 single point (28 atoms, 20 k-points): 20 s on 4 vCPUs (Intel Xeon).", "r²SCAN+rVV10 relaxation, 2 runs (28 atoms): 22 s (64 k-points, 2 steps) and 32 s (20 k-points, 10 steps) on 16 vCPUs (Intel Xeon).", "r²SCAN+rVV10 single point with band energies, 3 runs (28 atoms, 28 k-points): from 15 s (bands at 23 k-points) to 37 s (bands at 36 k-points) on 16 vCPUs, summing to 70 s.", "r²SCAN+rVV10+SOC single point with band energies (28 atoms, 20 k-points, bands at 8 k-points): 20 s on 16 vCPUs (AMD EPYC).", "Together these used 45 vCPU-minutes."]}}